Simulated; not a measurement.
{"formula": "Mg2PBr", "space_group": "R-3m", "property": "effective masses", "method": {"name": "r²SCAN without spin–orbit coupling or phonons, as the bare bands' conductivity masses, averaged over each edge's carriers at 300 K", "program": "The DFT code and BoltzTraP2 26.3.1", "known_error": "In our tests against HSE06 with spin–orbit coupling, r²SCAN's mean masses were 8% off for the electrons of 12 semiconductors and 13% off for the holes of nine, which were mostly too light."}, "notes": ["A carrier's mass is the harmonic mean over directions.", "The distance to the next band is the least at one k-point, among the states within 0.1 eV of the edge.", "Spin–orbit coupling splits a degenerate valence top, and can make the holes' density-of-states mass lighter.", "Coordinates of k are in the reciprocal axes of the conventional cell.", "The remaining notes are on the crystal's structure and ground state.", "The gap in r²SCAN is typically 20 to 30% too narrow, by our tests."], "values": {"electron_mass_mₑ": 0.34, "electron_masses_by_direction_mₑ": {"in the ab plane": 0.36, "along c": 0.31}, "electron_density_of_states_mass_mₑ": 0.72, "effective_density_of_conduction_states_at_300_K_per_cm3": 1.5e+19, "conduction_bottom_at": "zone-boundary point k = (0, 0.5, 1)", "distance_to_the_next_conduction_band_eV": 1.33, "hole_mass_mₑ": 0.78, "hole_masses_by_direction_mₑ": {"in the ab plane": 0.53, "along c": 24}, "hole_density_of_states_mass_mₑ": 2.5, "effective_density_of_valence_states_at_300_K_per_cm3": 9.7e+19, "valence_top_at": "Γ", "distance_to_the_next_valence_band_eV": 0.0}, "structure": {"cell": {"a": 3.916, "c": 19.484}, "sites": [["Mg", "6c", 0, 0, 0.272], ["P", "3a", 0, 0, 0], ["Br", "3b", 0, 0, 0.5]], "relaxed_in": "r²SCAN", "starting_structure": "a calculated one from the Alexandria database"}, "ground_state": {"method": "r²SCAN", "program": "dft", "energy_above_hull_meV_per_atom": 81, "magnetic_order": "none"}, "notes_on_the_results": {"notes": ["Two bands meet at the valence top, to within 5 meV."]}, "run_times": {"this_property": ["r²SCAN single point with band energies, 6 runs (4 atoms, 108 k-points): from 3 s (bands at 1 k-point) to 7 s (bands at 320 k-points) on 4 vCPUs (Intel Xeon), summing to 35 s.", "BoltzTraP2, band interpolation and Boltzmann transport (4 atoms, 3 bands, 494 irreducible k-points): 11 s on 4 vCPUs (AMD EPYC).", "Together these used 3.1 vCPU-minutes."]}}